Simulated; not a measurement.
{"formula": "WNiB2", "space_group": "Pnma", "property": "relaxed structure and formation energy", "method": {"name": "r²SCAN", "program": "our DFT code", "known_error": "On alloys and other crystals with few anions or none in our tests, it missed measured formation enthalpies by 0.05 eV per atom and volumes by 1.5% on average. Its competing phases and elements may have used any of our builds. Put on one zero, their energies agreed within 0.13 meV per atom in nine of ten, but about one magnetic run in fifty ended in another state."}, "notes": ["A learned potential took the relaxation's first steps, and DFT finished it. No distortion of lower symmetry was looked for, except any that an order of spins or orbitals brings, so the crystal may be unstable against one.", "The values with spin–orbit coupling rest on a further run, with no atom moved. All the others leave it out. In our tests on six compounds, our DFT code and VASP differed by 0.01 eV per atom on average in the coupling's effect on the formation energy.", "The hull is built from a list of measured and predicted phases of these elements, in the same method. Most of those were relaxed by a learned potential and then loosely by DFT, which in a few left the potential's cell as it was.", "In our tests the cohesive energies of 22 transition metals missed by 0.4 eV per atom on average, and a compound carries its elements' errors in proportion.", "The states at the Fermi level are averaged over about 0.1 eV.", "A label such as B1 counts that element's sites, in the structure's order.", "The formation energy is relative to bcc W, ferromagnetic fcc Ni and α-rhombohedral B.", "Our list of phases has no other structure of this formula, so none was compared."], "values": {"formation_energy_eV_per_atom": -0.338, "energy_above_hull_meV_per_atom": 32, "cohesive_energy_eV_per_atom": 6.59, "band_gap_eV": 0.0, "states_at_fermi_level_per_eV_per_atom": 0.22, "unenhanced_sommerfeld_coefficient_mJ_per_K2_per_mol_of_atoms": 0.52, "density_g_per_cm3": 12.07, "volume_Å3_per_atom": 9.08, "magnetic_order": "none", "formation_energy_with_spin_orbit_eV_per_atom": -0.325, "band_gap_with_spin_orbit_eV": 0.0, "states_at_fermi_level_with_spin_orbit_per_eV_per_atom": 0.21, "dimensions_of_bonding": 3, "is_polar": false, "nearest_neighbours_Å": {"B–B": 1.77, "Ni–B": 1.96, "W–B": 2.36}, "neighbours": {"W": "9 B at 2.36 to 2.53 Å, 5 Ni (2 at 2.66, 2 at 2.69 and 1 at 2.98 Å) and 4 W (2 at 2.93 and 2 at 3.05 Å)", "Ni": "5 B at 1.96 to 2.12 Å, 2 Ni at 2.43 Å and 5 W (2 at 2.66, 2 at 2.69 and 1 at 2.98 Å)", "B1": "2 B at 1.77 Å (119° apart), 2 Ni at 1.96 and 2.02 Å and 5 W (1 at 2.36, 2 at 2.39 and 2 at 2.53 Å)", "B2": "2 B at 1.77 Å (119° apart), 3 Ni (1 at 2.10 and 2 at 2.12 Å) and 4 W (3 at 2.37 and 1 at 2.44 Å)"}, "lowest_mixture_of_other_formulas": [{"formula": "WB2", "space_group": "P6_3/mmc", "share_of_atoms": 0.341, "formation_energy_eV_per_atom": -0.367, "structure_is_from": "our own calculations"}, {"formula": "W2NiB2", "space_group": "Immm", "share_of_atoms": 0.341, "formation_energy_eV_per_atom": -0.455, "structure_is_from": "the Materials Project"}, {"formula": "Ni4B3", "space_group": "Pnma", "share_of_atoms": 0.318, "formation_energy_eV_per_atom": -0.283, "structure_is_from": "the Materials Project"}], "energy_above_that_mixture_meV_per_atom": 32}, "structure": {"cell": {"a": 5.998, "b": 3.053, "c": 7.936}, "sites": [["W", "4c", 0.1264, 0.25, 0.1249], ["Ni", "4c", 0.0038, 0.25, 0.6187], ["B", "4c", 0.1746, 0.25, 0.8294], ["B", "4c", 0.2362, 0.25, 0.4214]], "relaxed_in": "r²SCAN", "before_relaxation": {"source": "a calculated one from the Alexandria database", "space_group": "Pnma", "cell": {"a": 6.066, "b": 3.062, "c": 8.004}, "sites": [["W", "4c", 0.1257, 0.25, 0.1245], ["Ni", "4c", 0.0063, 0.25, 0.6195], ["B", "4c", 0.177, 0.25, 0.8302], ["B", "4c", 0.2363, 0.25, 0.4212]]}}, "notes_on_the_results": {"notes": ["The relaxed crystal is itself among the listed phases, one from Alexandria.", "No lower state came from starting with parallel spins.", "Its electrons could fill whole bands, but these overlap the next by at least 0.93 eV."]}, "run_times": {"relaxation_and_ground_state": ["The learned potential PET-OMat, first guess at the structure, which DFT may not use (16 atoms): 7 s on 4 vCPUs (Intel Xeon).", "Our DFT code, r²SCAN single point, 5 runs (16 atoms): from 8 s (240 k-points, light settings) to 42 s (60 k-points, spin-polarised) on 4 vCPUs, summing to 1.8 min.", "Our DFT code, r²SCAN relaxation (16 atoms, 270 k-points, 6 steps): 19 s on 4 vCPUs (Intel Xeon 6975P-C).", "Our DFT code, r²SCAN single point with band energies (16 atoms, 300 k-points, bands at 276 k-points): 35 s on 4 vCPUs (Intel Xeon 6975P-C).", "Our DFT code, r²SCAN single point with density of states (16 atoms, 180 k-points, 1,440-point k-mesh for the density of states): 15 s on 4 vCPUs (AMD EPYC 9R45).", "Our DFT code, r²SCAN+SOC single point with density of states (16 atoms, 180 k-points, 1,440-point k-mesh for the density of states): 52 s on 16 vCPUs (Intel Xeon).", "Together these used 26 vCPU-minutes."]}}